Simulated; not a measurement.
{"formula": "MgNiMnF6", "space_group": "P-31c", "property": "effective masses", "method": {"name": "r²SCAN+U without spin–orbit coupling or phonons, as the bare bands' conductivity masses, averaged over each edge's carriers at 300 K", "program": "The DFT code and BoltzTraP2 26.3.1"}, "notes": ["A carrier's mass is the harmonic mean over directions.", "The distance to the next band is the least at one k-point, among the states within 0.1 eV of the edge.", "A density-of-states mass is that of one band with both spins which would hold as many carriers.", "The moments are held in their order, which a real crystal may have lost at 300 K. Another order, even of nearly the same energy, can halve or double a heavy mass.", "These masses can depend strongly on the U, and with the same U two codes differed by a quarter in one of our tests. Real carriers in such a crystal may hop as small polarons, which are left out.", "Coordinates of k are in the reciprocal axes of the conventional cell.", "The remaining notes are on the crystal's structure and ground state.", "In our tests on five chlorides and bromides, the gap in r²SCAN with a U was up to 1.5 eV too narrow. We have tested no fluoride, whose gap may be several eV too narrow.", "r²SCAN+U can choose the wrong magnetic order, or give one to a crystal that really has none."], "caution": "Some of these results are doubtful; see the notes after them.", "values": {"electron_mass_mₑ": 17, "electron_masses_by_direction_mₑ": {"in the ab plane": 22, "along c": 12}, "electron_density_of_states_mass_mₑ": 17, "effective_density_of_conduction_states_at_300_K_per_cm3": 1.8e+21, "conduction_bottom_at": "near k = (0.46, −0.21, 0.33)", "distance_to_the_next_conduction_band_of_its_spin_eV": 0.0, "distance_to_the_conduction_bottom_of_the_other_spin_eV": 0.67, "hole_mass_mₑ": 7.0, "hole_masses_by_direction_mₑ": {"in the ab plane": 10, "along c": 4.3}, "hole_density_of_states_mass_mₑ": 17, "effective_density_of_valence_states_at_300_K_per_cm3": 1.8e+21, "valence_top_at": "Γ", "distance_to_the_next_valence_band_of_its_spin_eV": 0.0, "distance_to_the_valence_top_of_the_other_spin_eV": 1.52}, "structure": {"cell": {"a": 5.13, "c": 9.163}, "sites": [["Mg", "2c", "1/3", "2/3", 0.25], ["Ni", "2d", "2/3", "1/3", 0.25], ["Mn", "2b", 0, 0, 0], ["F", "12i", 0.0037, 0.3458, 0.1333]], "relaxed_in": "r²SCAN+U (U = 2.4 eV on Ni and 1.7 eV on Mn)", "starting_structure": "a calculated one from the Alexandria database"}, "ground_state": {"method": "r²SCAN+U", "program": "dft", "energy_above_hull_meV_per_atom": 15, "magnetic_order": "ferrimagnetic"}, "notes_on_the_results": {"notes": ["Two bands of one spin meet at the valence top, to within 5 meV."], "on_the_method": {"known_error": "We have no test on magnets or on bands as narrow as its electrons' and holes', whose masses depend strongly on the functional and the U, and whose real carriers often hop as small polarons."}}, "run_times": {"this_property": ["r²SCAN+U single point with band energies, 6 runs (18 atoms, 256 k-points, spin-polarised): from 11 s (bands at 1 k-point) to 41 s (bands at 320 k-points) on 16 vCPUs (AMD EPYC), summing to 2.4 min.", "BoltzTraP2, band interpolation and Boltzmann transport (18 atoms, 9 bands, 463 irreducible k-points): 8 s on 4 vCPUs (AMD EPYC).", "Together these used 39 vCPU-minutes."]}}